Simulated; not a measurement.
{"reaction": "SiCl3(OtBu) → SiCl3 + OtBu", "what": "Loss of OtBu from (tert-butoxy)trichlorosilane as a radical, in the gas", "ligands": {"OtBu": "tert-butoxo"}, "about": "Each species is calculated as one uncharged molecule in vacuum, in its lowest form found, whatever its form in a real solid, liquid or vapour. Molecules are chosen to fill series, and some have never been made.", "series": ["Loss of OtBu from MCl3(OtBu) as a radical, in the gas", "Loss of X from SiCl3X as a radical, in the gas", "Loss of OtBu from Si(OtBu)Z3 as a radical, in the gas"], "method": {"program": "The DFT code, in Gaussian basis sets, with all electrons and scalar relativity (X2C).", "structures": "Shapes, conformers and spins were searched with the learned potential OrbMol-v2. The lowest few of each spin were then relaxed in PBE0-D3(BJ), which also gave the harmonic vibrations. That used x2c-TZVPPall on C and H, and the energies' basis on other atoms.", "energies": "Single points on those structures, each with a search for lower electronic states, in x2c-TZVPPall (quadruple zeta from K on) with added diffuse functions, and with no counterpoise correction. Open shells are unrestricted, and so is a singlet where that lowers it. Each species has the spin that is lowest in ωB97M-V, which is the main method. ωB97M(2) is a double hybrid.", "CCSD(T)": "On restricted Hartree–Fock orbitals, in x2c-TZVPPall, plus MP2's change on going to x2c-QZVPPall with added diffuse functions. Hf to Hg instead have cc-pwCVTZ-PP and cc-pwCVQZ-PP, with core potentials. The valence is correlated, with any shells just under it, and the rest is frozen. It isn't extrapolated to a complete basis.", "thermal_terms": "An ideal gas at 1 bar, of rigid rotors with PBE0-D3(BJ)'s unscaled harmonic vibrations. The entropy of modes under about 100 cm⁻¹ is damped by Grimme's formula. Only one conformer counts, so entropies and free energies of floppy molecules are rough. All the methods share these terms, and the spin–orbit shift.", "charges_and_bond_orders": "Intrinsic charges and spin populations come from the DFT code's own form of intrinsic atomic orbitals, and bond orders are Wiberg–Mayer indices in similar orbitals.", "spin_orbit_coupling": "Only degenerate radicals' first-order lowering is counted, from their PBE0 orbitals, or for a free atom from the DFT code's built-in PBE atom."}, "check_against_measurements": "This reaction counts as unchecked, as the check had too few cases like it. On 36 measured main-group bond enthalpies (nearly all to H, halogens or alkyls, and none of them to Ga or In), ωB97M-V is off by a mean of 10 kJ/mol (3.1%), and passes the marks that were set beforehand.", "check_of_the_search": "Of 139 random reactions that were searched again, with 2.5 times the effort and other random starts, 0 of 263 species and 2 of 32 saddles came out over 4 kJ/mol lower. The largest fall in a barrier was 41 kJ/mol (13%). The reaction enthalpies moved by a mean of 0.1 kJ/mol (0.04%). That leaves out 1 whose repeat hadn't ended.", "products_less_reactants": {"enthalpy_at_298_K_kJ_per_mol": {"ωB97M-V": 498.1, "PBE0-D3(BJ)": 466.1, "r²SCAN-D4": 459.4, "ωB97M(2)": 501.3, "CCSD(T)": 502.7}, "agreement": "The 5 values agree on its sign. They span 43 kJ/mol, or 9% of ωB97M-V's.", "its_parts_kJ_per_mol": {"ωB97M-V electronic energy": 510.4, "spin–orbit shift": -0.8, "PBE0-D3(BJ) zero-point energy": -13.5, "heating to 298 K": 1.9}, "PBE0-D3(BJ)_entropy_at_298_K_J_per_mol_K": 187, "ωB97M-V_Gibbs_energy_at_1_bar_kJ_per_mol": {"298 K": 442, "500 K": 402, "700 K": 362}, "D3(BJ)_dispersion's_part_of_PBE0's_value_kJ_per_mol": 17.6}, "the_broken_bond_in_PBE0-D3(BJ)": {"ligand": "OtBu", "distances_Å": {"Si–O": 1.596}, "bond_order": 0.84, "relaxed_force_constant_N_per_m": 537, "ligand's_intrinsic_charge_e": -0.39, "ligand's_Bader_charge_e": -0.79, "electronic_energy_to_part_the_unrelaxed_fragments_kJ_per_mol": 486, "their_relaxation_afterwards_kJ_per_mol": {"the rest": -1, "the ligand": -8}}, "ceilings_on_the_rate": {"method": "A rough ceiling, as no path was searched: the equilibrium constant, times the rate at which the two products would rejoin if every collision of hard spheres 5 Å across did so, and at most kT/h. A barrier to rejoining, a change of spin or the need to line up makes the real rate lower, perhaps by powers of ten. It's the forward rate alone, in the high-pressure limit, so a small molecule at a reactor's pressure can be far slower, and a surface far faster. The rates aren't checked against measurements, and an error of 10 kJ/mol changes one 8-fold at 300 °C. The methods share their entropies, whose error can be tenfold too, and isn't in the spread.", "200 °C": {"log10_of_the_rate_per_s": {"ωB97M-V": -35.3, "PBE0-D3(BJ)": -31.7, "r²SCAN-D4": -31.0, "ωB97M(2)": -35.6, "CCSD(T)": -35.8}, "spread_across_methods_in_powers_of_ten": 4.8, "in_ωB97M-V": {"set_by": "the products' parting", "ΔH_kJ_per_mol": 497, "log10_of_the_prefactor_of_exp(−ΔH/RT)_per_s": 19.6}}, "300 °C": {"log10_of_the_rate_per_s": {"ωB97M-V": -25.6, "PBE0-D3(BJ)": -22.7, "r²SCAN-D4": -22.1, "ωB97M(2)": -25.9, "CCSD(T)": -26.0}, "spread_across_methods_in_powers_of_ten": 4.0, "in_ωB97M-V": {"set_by": "the products' parting", "ΔH_kJ_per_mol": 496, "log10_of_the_prefactor_of_exp(−ΔH/RT)_per_s": 19.6}}, "400 °C": {"log10_of_the_rate_per_s": {"ωB97M-V": -18.9, "PBE0-D3(BJ)": -16.4, "r²SCAN-D4": -15.9, "ωB97M(2)": -19.1, "CCSD(T)": -19.2}, "spread_across_methods_in_powers_of_ten": 3.4, "in_ωB97M-V": {"set_by": "the products' parting", "ΔH_kJ_per_mol": 495, "log10_of_the_prefactor_of_exp(−ΔH/RT)_per_s": 19.5}}}, "species": [{"species": "SiCl3(OtBu)", "name": "(tert-butoxy)trichlorosilane", "formula": "C4H9Cl3OSi", "spin": "singlet", "starts_relaxed": {"by the learned potential": 24, "by DFT, until clearly higher": 3}, "in_PBE0-D3(BJ)": {"bonds_to_the_centre": [{"ligand": "Cl", "count": 2, "distances_Å": {"Si–Cl": 2.039}, "bond_order": 0.86, "relaxed_force_constant_N_per_m": 283, "ligand's_intrinsic_charge_e": -0.32}, {"ligand": "Cl", "count": 1, "distances_Å": {"Si–Cl": 2.025}, "bond_order": 0.91, "relaxed_force_constant_N_per_m": 304, "ligand's_intrinsic_charge_e": -0.29}, {"ligand": "OtBu", "count": 1, "distances_Å": {"Si–O": 1.596}, "bond_order": 0.84, "relaxed_force_constant_N_per_m": 537, "ligand's_intrinsic_charge_e": -0.39}], "angles_degrees": {"Cl–Si–Cl": [107, 108, 109], "Cl–Si–O": [107, 112, 113]}, "centre's_charge_e": {"intrinsic": 1.31, "Bader": 3.06}, "dipole_moment_D": 2.78, "highest_filled_level_eV": -8.73, "orbital_gap_eV": 8.34, "zero_point_energy_kJ_per_mol": 347.8, "entropy_at_298_K_J_per_mol_K": 455, "strongest_harmonic_infrared_bands_[cm⁻¹,km/mol]": [[596, 184], [618, 196], [1117, 437], [1210, 143], [3146, 75]], "atoms_Å": "Si 0.000 0.000 0.000; Cl -0.632 1.088 -1.605; Cl -1.519 -0.018 1.356; Cl 0.341 -1.903 -0.600; C 2.890 1.550 2.105; C 1.890 1.835 1.001; C 2.575 2.430 -0.216; C 0.774 2.735 1.501; O 1.366 0.543 0.621; H 3.363 2.477 2.434; H 2.392 1.091 2.960; H 3.664 0.871 1.749; H 1.856 2.615 -1.015; H 3.049 3.376 0.047; H 3.341 1.749 -0.588; H 0.037 2.923 0.718; H 1.187 3.696 1.808; H 0.269 2.289 2.358"}}, {"species": "SiCl3", "name": "silicon trichloride", "formula": "Cl3Si", "spin": "doublet", "⟨S²⟩_in_ωB97M-V": 0.752, "starts_relaxed": {"by the learned potential": 16, "by DFT, until clearly higher": 3}, "in_PBE0-D3(BJ)": {"bonds_to_the_centre": [{"ligand": "Cl", "count": 3, "distances_Å": {"Si–Cl": 2.043}, "bond_order": 0.97, "relaxed_force_constant_N_per_m": 277, "ligand's_intrinsic_charge_e": -0.28}], "angles_degrees": {"Cl–Si–Cl": [109]}, "centre's_charge_e": {"intrinsic": 0.83, "Bader": 2.2}, "centre's_intrinsic_spin_population": 0.73, "dipole_moment_D": 0.56, "highest_filled_level_eV": -7.11, "orbital_gap_eV": 3.62, "zero_point_energy_kJ_per_mol": 13.2, "entropy_at_298_K_J_per_mol_K": 320, "strongest_harmonic_infrared_bands_[cm⁻¹,km/mol]": [[162, 2], [237, 5], [470, 19], [586, 336]], "atoms_Å": "Si 0.000 0.000 0.000; Cl 1.492 -1.090 -0.872; Cl 0.584 1.951 0.158; Cl -0.384 -0.747 1.862"}}, {"species": "OtBu", "name": "tert-butoxyl radical", "formula": "C4H9O", "smiles": "CC(C)(C)[O]", "spin": "doublet", "⟨S²⟩_in_ωB97M-V": 0.754}], "run_times": ["search over shapes, conformers and spins, with the learned potential OrbMol-v2, 3 runs (4 to 18 atoms): 11 to 84 s each on 4 vCPUs (AMD EPYC, Intel Xeon).", "PBE0-D3(BJ) relaxations and vibrations, in the DFT code (18 atoms): 314 s on 8 vCPUs (AMD EPYC).", "single points in four functionals, with PBE0's charges and bond orders, in the DFT code (18 atoms): 131 s on 8 vCPUs (AMD EPYC).", "PBE0-D3(BJ) relaxations and vibrations, in the DFT code, 2 runs (4 to 14 atoms): 50 to 69 s each on 4 vCPUs (AMD EPYC).", "single points in four functionals, with PBE0's charges and bond orders, in the DFT code, 2 runs (4 to 14 atoms): 15 to 85 s each on 4 vCPUs (AMD EPYC).", "CCSD(T) in a triple-zeta basis, and MP2 in a quadruple-zeta one, in the DFT code, 2 runs (14 to 18 atoms): 158 to 748 s each on 16 vCPUs (AMD EPYC).", "CCSD(T) in a triple-zeta basis, and MP2 in a quadruple-zeta one, in the DFT code (4 atoms): 19 s on 8 vCPUs (AMD EPYC).", "PBE0-D3(BJ) single points of the two unrelaxed fragments, in the DFT code (14 atoms): 17 s on 4 vCPUs (AMD EPYC)."]}